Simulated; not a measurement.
{"formula": "BaRh12Si6", "space_group": "R-3m", "property": "electric field gradients and quadrupole couplings", "method": {"name": "r²SCAN", "program": "dft", "known_error": "In our tests on 74 crystals, 83 quadrupole couplings of various elements lay typically 10% from the measured ones, and within 25% four times in five, though small ones can be far off."}, "caution": "Some of these results are doubtful; see the notes after them.", "structure": {"cell": {"a": 11.049, "c": 8.295}, "sites": [["Ba", "3a", 0, 0, 0], ["Rh", "18g", 0.3667, 0, 0.5], ["Rh", "18h", 0.0871, 0.9129, 0.3632], ["Si", "18h", 0.1446, 0.8554, 0.6154]], "relaxed_in": "r²SCAN", "starting_structure": "a calculated one from the Alexandria database"}, "values": {"sites": null}, "ground_state": {"method": "r²SCAN", "program": "dft", "energy_above_hull_meV_per_atom": 0, "magnetic_order": "none"}, "notes_on_the_results": {"notes": ["The gradients are for atoms at rest. Vzz is the tensor's principal value of largest size, in 10²¹ V/m², and η its asymmetry. C_Q is the size of eQVzz/h, for ¹³⁷Ba, which has spin 3/2 and Q = +236 mb (Stone, IAEA, INDC(NDS)-0833, 2021). A site's number counts its element's sites in the structure's order. None is given as a value, since a gradient at Ba didn't settle.", "The gradient at Ba didn't settle, since its Vzz of about +0.11 changes by 0.28 on a coarser mesh of k-points.", "Vzz at other sites: Rh1 −6.37, Rh2 +4.58 (with η = 0.97, so of unsure sign), Si +2.71.", "At another element's site that isn't called unsure, a coarser mesh of k-points may change the gradient by up to a quarter, or by 0.04 × 10²¹ V/m² where it is small."]}, "run_times": {"this_property": ["r²SCAN single point with electric field gradients, 2 runs (19 atoms): 14 s (7×7×7 k-mesh) and 20 s (9×9×9 k-mesh) on 16 vCPUs."]}}